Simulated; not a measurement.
{"formula": "Mg5MnSb4", "space_group": "P3m1", "property": "band gap", "method": {"name": "HSE06, without phonons or spin–orbit coupling, but for the values that name the coupling", "program": "dft", "known_error": "We have no test on such magnets, and in our tests on 44 magnetic insulators of 3d metals HSE06 missed the measured gap by 0.7 eV on average."}, "notes": ["Whether the gap is direct is judged in the zone of the magnetic cell, which is twice as large as the crystal's primitive cell and folds its bands.", "That is with the moments along c, and is only an estimate, since a magnet's band edges may be other states in the two methods.", "The remaining notes are on the crystal's structure and ground state.", "A non-collinear magnetic order, of which none was calculated, may be lower.", "r²SCAN+rVV10 can choose the wrong magnetic order, or give one to a crystal that really has none."], "caution": "The crystal's structure or ground state is in some doubt; see the notes after the results.", "values": {"band_gap_eV": 0.77, "gap_type": "indirect", "least_direct_gap_eV": 0.87, "band_gap_with_spin_orbit_eV": 0.65}, "structure": {"cell": {"a": 4.518, "c": 14.376}, "sites": [["Mg", "1a", 0, 0, 0], ["Mg", "1a", 0, 0, 0.4973], ["Mg", "1b", "1/3", "2/3", 0.1856], ["Mg", "1b", "1/3", "2/3", 0.6814], ["Mg", "1c", "2/3", "1/3", 0.8667], ["Mn", "1c", "2/3", "1/3", 0.3681], ["Sb", "1a", 0, 0, 0.2998], ["Sb", "1a", 0, 0, 0.796], ["Sb", "1c", "2/3", "1/3", 0.0708], ["Sb", "1c", "2/3", "1/3", 0.5664]], "relaxed_in": "r²SCAN+rVV10", "starting_structure": "a calculated one from the Alexandria database"}, "ground_state": {"method": "r²SCAN+rVV10", "program": "dft", "energy_above_hull_meV_per_atom": 27, "band_gap_eV": 0.66, "band_gap_with_spin_orbit_eV": 0.55, "magnetic_order": "antiferromagnetic"}, "notes_on_the_results": {"notes": ["The gap with spin–orbit coupling is HSE06's, less the 0.12 eV that the coupling takes from the gap in r²SCAN+rVV10 on this structure.", "The remaining notes are on the crystal's structure and ground state.", "In its magnetic order, a distortion shifts atoms by up to 0.02 Å, which is averaged out in the structure that is given."]}, "run_times": {"this_property": ["HSE06 single point with band energies (20 atoms, 15 k-points, bands at 10 k-points, spin-polarised): 3.8 min on 16 vCPUs (AMD EPYC).", "HSE06 single point (20 atoms, 15 k-points, spin-polarised): 31 s on 16 vCPUs (AMD EPYC).", "Together these used 68 vCPU-minutes."]}}